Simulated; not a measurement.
{"formula": "Ca3Cr3(AsO4)4", "space_group": "P2_1/c", "property": "electric field gradients and quadrupole couplings", "method": {"name": "r²SCAN+U (U = 1 eV on Cr)", "program": "dft", "known_error": "In our tests on 74 crystals, none a known magnet or with a U, 83 quadrupole couplings lay typically 10% from the measured ones, but small ones can be far off, and in four salts with nearly degenerate d orbitals Fe's Mössbauer splittings were mostly 1.6 to 3 times too large."}, "notes": ["The gradients are for atoms at rest. Vzz is the tensor's principal value of largest size. A coupling is the size of eQVzz/h, for the isotope's tabulated quadrupole moment Q (Stone, IAEA, INDC(NDS)-0833, 2021). A site's number counts its element's sites in the structure's order.", "The gradients are those of the magnetic state, whose order, uneven filling of the orbitals or slight distortion can give a site a gradient or an asymmetry that the structure's symmetry forbids. Where it makes a site's atoms differ, the largest is given. An NQR line leaves out the hyperfine field of that order, which would split it.", "The remaining notes are on the crystal's structure and ground state.", "In our tests on oxides, the gap in r²SCAN with a U missed measured ones by 0.5 eV on average, and was about as often too wide as too narrow.", "r²SCAN+U can choose the wrong magnetic order, or give one to a crystal that really has none."], "caution": "Some of these results are doubtful; see the notes after them.", "structure": {"cell": {"a": 9.178, "b": 5.094, "c": 17.047, "beta": 116.78}, "sites": [["Ca", "2a", 0, 0, 0], ["Ca", "4e", 0.3028, 0.0336, 0.2677], ["Cr", "2d", 0.5, 0, 0.5], ["Cr", "4e", 0.2105, 0.5286, 0.3812], ["As", "4e", 0.0428, 0.5181, 0.158], ["As", "4e", 0.4344, 0.5094, 0.5982], ["O", "4e", 0.0394, 0.6515, 0.6432], ["O", "4e", 0.0999, 0.1488, 0.593], ["O", "4e", 0.1405, 0.5792, 0.8494], ["O", "4e", 0.1918, 0.0417, 0.7621], ["O", "4e", 0.2554, 0.5606, 0.5085], ["O", "4e", 0.4226, 0.1956, 0.9176], ["O", "4e", 0.4352, 0.6167, 0.6898], ["O", "4e", 0.4988, 0.6958, 0.896]], "relaxed_in": "r²SCAN+U (U = 1 eV on Cr)", "starting_structure": "a calculated one from the Materials Project"}, "values": {"sites": {"Ca1": {"Vzz_1e21_V_per_m2": 3.93, "asymmetry": 0.61, "isotope": "43Ca", "quadrupole_coupling_size_MHz": 3.87, "highest_NQR_line_MHz": 0.797}, "Ca2": {"Vzz_1e21_V_per_m2": -3.16, "asymmetry": 0.52, "isotope": "43Ca", "quadrupole_coupling_size_MHz": 3.12, "highest_NQR_line_MHz": 0.65}, "Cr1": {"Vzz_1e21_V_per_m2": 3.52, "asymmetry": 0.49, "isotope": "53Cr", "quadrupole_coupling_size_MHz": 12.8, "highest_NQR_line_MHz": 6.64}, "Cr2": {"Vzz_1e21_V_per_m2": 4.82, "asymmetry": 0.6, "isotope": "53Cr", "quadrupole_coupling_size_MHz": 17.5, "highest_NQR_line_MHz": 9.25}, "As1": {"Vzz_1e21_V_per_m2": -5.85, "asymmetry": 0.63, "Vzz_axis": "towards a neighbouring O", "isotope": "75As", "quadrupole_coupling_size_MHz": 44.0, "highest_NQR_line_MHz": 23.4}, "As2": {"Vzz_1e21_V_per_m2": -7.56, "asymmetry": 0.93, "Vzz_axis": "towards a neighbouring O", "isotope": "75As", "quadrupole_coupling_size_MHz": 56.8, "highest_NQR_line_MHz": 32.2}, "O1": {"Vzz_1e21_V_per_m2": 11.7, "asymmetry": 0.18, "isotope": "17O", "quadrupole_coupling_size_MHz": 7.26, "highest_NQR_line_MHz": 2.16}, "O2": {"Vzz_1e21_V_per_m2": 13.4, "asymmetry": 0.07, "isotope": "17O", "quadrupole_coupling_size_MHz": 8.29, "highest_NQR_line_MHz": 2.49}, "O3": {"Vzz_1e21_V_per_m2": 12.1, "asymmetry": 0.33, "isotope": "17O", "quadrupole_coupling_size_MHz": 7.49, "highest_NQR_line_MHz": 2.2}, "O4": {"Vzz_1e21_V_per_m2": 11.1, "asymmetry": 0.13, "isotope": "17O", "quadrupole_coupling_size_MHz": 6.88, "highest_NQR_line_MHz": 2.06}, "O5": {"Vzz_1e21_V_per_m2": 12.8, "asymmetry": 0.21, "isotope": "17O", "quadrupole_coupling_size_MHz": 7.9, "highest_NQR_line_MHz": 2.35}, "O6": {"Vzz_1e21_V_per_m2": 10.7, "asymmetry": 0.53, "isotope": "17O", "quadrupole_coupling_size_MHz": 6.62, "highest_NQR_line_MHz": 1.89}, "O7": {"Vzz_1e21_V_per_m2": 13.7, "asymmetry": 0.22, "isotope": "17O", "quadrupole_coupling_size_MHz": 8.48, "highest_NQR_line_MHz": 2.52}, "O8": {"Vzz_1e21_V_per_m2": 12.3, "asymmetry": 0.26, "isotope": "17O", "quadrupole_coupling_size_MHz": 7.6, "highest_NQR_line_MHz": 2.25}}}, "ground_state": {"method": "r²SCAN+U", "program": "dft", "energy_above_hull_meV_per_atom": 142, "magnetic_order": "antiferromagnetic", "kind_of_order_is_decided_in_this_method": false}, "notes_on_the_results": {"notes": ["By Löwdin's projections, As1's p orbital along the axis of Vzz holds 0.67 electrons, and the two across it 0.68 each on average; As2's p orbital along the axis of Vzz holds 0.67 electrons, and the two across it 0.67 each on average. These counts move charge from anions to cations, so they compare only between sites with like neighbours, and to about 0.03 electron. In our tests an imbalance of under 0.2 electron followed the gradient poorly.", "Where the asymmetry is near 1, Vzz's sign and axis say little.", "The remaining notes are on the crystal's structure and ground state.", "The magnetic order is undecided, since the lowest states are too close to rank with confidence.", "The gap depends on the order: in r²SCAN+U and on the same k-points, another state, with a net moment of 4.0 μB per formula unit, has a gap that is 0.09 eV narrower.", "The electrons with a U may settle in several states, and this is the lowest that a search found in this cell."]}, "run_times": {"this_property": ["r²SCAN+U single point with electric field gradients (52 atoms, 60 k-points, spin-polarised): 3.5 min on 16 vCPUs (Intel Xeon).", "r²SCAN+U single point (52 atoms, 60 k-points, spin-polarised): 4.1 min on 16 vCPUs (Intel Xeon).", "Together these used 2.0 vCPU-hours."]}}